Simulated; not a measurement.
{"step": "Al(CH3)2Cl* + TaBr5* → Al(CH3)2BrCl* + TaBr4*", "face": "Al₃Ta(110)", "about": "Part of a network of reactions for the thermal atomic layer deposition of Al3Ta on itself. The slab was cut from the crystal at rev-vdW-DF2's lattice (a = 3.846, c = 8.550 Å), and is 8.1 Å thick, with its lowest 57% of atoms held and Al outermost. In rev-vdW-DF2 it had the lowest surface energy of 23 endings of 9 low-index faces that aren't polar, each in its smallest cell, at chemical potentials midway between those of the film's equilibria with its two neighbouring solids. In rev-vdW-DF2's tests of this slab with Cl, CO and an adatom, a finer k-mesh than the energies' moved an energy of adsorption by up to 0.01 eV (0.7%), a wider cell (where the site was the same) by 0.01 eV (0.6%), and more held layers by 0.04 eV (2.3%), where the percentages are of those energies' mean size.", "method": "Plane-wave PAW DFT in our DFT code. rev-vdW-DF2 made the structures and vibrations, from starts that learned potentials proposed, and r²SCAN+rVV10, optB88-vdW and RPBE are single points on those structures. optB88-vdW is close kin to rev-vdW-DF2, so their agreement shows little, and RPBE has no dispersion, so it binds large fragments too weakly. A star marks what is adsorbed. Each fragment is alone in its cell on a clean face, where a film that grows is crowded and rough. Energies are electronic, with no zero-point energy unless they say so. The slab is Al88Ta24, with its lowest 64 atoms held, in a cell of 1.86 nm² by 25 Å, with a dipole correction. Its k-mesh is 2×2 shifted for structures and 3×3 shifted for energies, which are extrapolated from a Gaussian smearing of 0.2 eV. Each energy had a search for lower electronic states. rev-vdW-DF2's also tested for a magnet, and the other methods have spin only where it found one. Wavenumbers are with the slab held still, so by the reduced mass the stretch of a bond to one of its atoms is too low, by up to about half where that atom is much the lighter. Reactants and products are each at their lowest found, and apart, from runs that aren't among those timed here. For a metal complex that any cycle doses, a whole silane, H2, O2, O3 and N2O, that is only among the forms in which it lands from the gas. Atoms count as bonded within 1.22 times the sum of their covalent radii plus 0.1 Å, and hollows of different stacking aren't told apart.", "search": "The learned potential PET-MAD began 18 scans and 40 guesses with the bonds half made, and refined the lowest, which it also tried at 24 other places. Another learned potential climbed from 32 copies of the lowest tops. DFT tried 3 of the lowest paths, and a lower one may exist. Moves between sites and conformers are taken to be faster than the step. One calculator jumped between all these structures, which is the likely cause of any warning on its trajectory's energy.", "known_errors": ["Against 15 barriers of small molecules on Ru, Rh, Ir and NiAl, derived from measurements (three are those of functionals that match molecular beams, one of them RPBE), the mean absolute error was 0.41 eV (46% of the mean size) in rev-vdW-DF2, 0.50 (55%) in r²SCAN+rVV10, 0.35 (39%) in optB88-vdW and 0.16 (18%) in RPBE. On average rev-vdW-DF2 put the 7 from the gas 0.56 eV (77%) too low, the 5 splittings on the surface 0.29 eV (31%) too low and the 3 recombinations 0.28 eV (22%) too high. In rev-vdW-DF2, 29 differences between them of over 0.2 eV (0.87 on average) were 58% off, and 86% had the right sign. So rev-vdW-DF2 missed our pass mark (0.2 eV and 25%, with differences under 50% off and 85% right in sign). RPBE met it. Trends between faces are barely tested. No measured case had a halogen, a precursor or a large ligand, or was on Mo or a silicide.", "In all 26 whole reactions that were checked against tabulated enthalpies (of metal halides, carbonyls and RuO₄), all four methods put the way from the gaseous precursor to the film too far uphill, by a mean 1.6 to 1.9 eV a molecule (47% to 57% of the mean size). Their spread doesn't show this error, and how it's shared among the steps is unknown.", "A random 162 steps were searched again on PET-MAD alone, about three times as hard and from another seed. In rev-vdW-DF2 its top was over 0.1 eV lower (about 14% of a typical barrier) in 24, and that much higher in 11. Only 10 of the lower ones were converged saddles that lead to the products, and those were at most 0.5 eV lower.", "As a test of the program alone, VASP made r²SCAN+rVV10 single points on the same structures for 1099 steps of smaller fragments without spin. Its barriers differed from our DFT code's by a mean 0.004 eV (0.6% of their mean size), and by at most 0.03."], "outcome": "The top is a saddle that was converged on DFT's forces, with a negative curvature along its mode. DFT relaxations from its two sides gave the structures before and after it. Those could stop at 0.05 eV/Å, so either may be a shelf and no true minimum.", "top_above_the_reactants_eV": {"rev-vdW-DF2": 0.77, "r²SCAN+rVV10": 0.96, "optB88-vdW": 0.79, "RPBE": 1.08, "range": "0.31 eV, 34% of their mean size (0.19 eV without RPBE)"}, "reaction_energy_eV": {"rev-vdW-DF2": -0.9, "r²SCAN+rVV10": -0.62, "optB88-vdW": -1.02, "RPBE": -1.1, "range": "0.48 eV, 53% of their mean size (0.40 eV without RPBE)", "signs": "agree"}, "rates": {"about": "By transition-state theory, at kT/h over the highest in free energy of the top and the two sides, with no tunnelling, diffusion or count of equivalent paths. Where two fragments meet, a constant is per site, and is to be multiplied by both coverages. The adsorbate's atoms vibrate harmonically on a rigid slab, with imaginary modes and those under 50 cm⁻¹ raised to that, which understates the entropy of what is loosely bound.", "°C": [200, 300, 400], "forward": {"rev-vdW-DF2_zero_point_change_to_the_top_eV": 0.01, "rev-vdW-DF2_prefactor_over_the_top_at_300_°C_per_s": "2.1e+12", "log10_rate_constant_per_s": {"rev-vdW-DF2": [4.0, 5.5, 6.5], "r²SCAN+rVV10": [2.0, 3.8, 5.1], "optB88-vdW": [3.8, 5.3, 6.3], "RPBE": [0.8, 2.8, 4.2], "range": [3.2, 2.7, 2.3], "range_without_RPBE": [2.0, 1.7, 1.4]}}, "backward": {"rev-vdW-DF2_zero_point_change_to_the_top_eV": 0.0, "rev-vdW-DF2_prefactor_over_the_top_at_300_°C_per_s": "3.1e+11", "log10_rate_constant_per_s": {"rev-vdW-DF2": [-6.3, -3.2, -1.0], "r²SCAN+rVV10": [-5.2, -2.3, -0.3], "optB88-vdW": [-7.7, -4.3, -2.0], "RPBE": [-11.6, -7.6, -4.8], "range": [6.4, 5.3, 4.5], "range_without_RPBE": [2.5, 2.0, 1.7]}}}, "in_rev-vdW-DF2": {"apart": {"Al(CH3)2Cl*": "Al to 3 Al and 1 Ta; C to 1 Al; Cl to 1 Al", "TaBr5*": "Ta to 4 Al and 1 Ta; Br to 1 Al (×4)", "Al(CH3)2BrCl*": "Br to 1 Al; Cl to 1 Al", "TaBr4*": "Ta to 4 Al and 1 Ta; Br to 1 Al (×4)"}, "along_the_path": {"before": {"eV_against_the_top_on_the_structures_mesh": -0.36, "parting_Ta11–Br16_Å": 2.75, "forming_Al1–Br16_Å": 3.3, "bonded": "Al to 2 Al and 1 Ta; C to 1 Al; Cl to 1 Al; Ta to 4 Al and 1 Ta; Br to 1 Al (×3); Br to 2 Al"}, "top": {"eV_against_the_top_on_the_structures_mesh": 0.0, "parting_Ta11–Br16_Å": 3.63, "forming_Al1–Br16_Å": 2.84, "bonded": "Al to 3 Al and 1 Ta; C to 1 Al; Cl to 1 Al; Ta to 4 Al and 1 Ta; Br to 1 Al (×2); Br to 2 Al (×2)"}, "after": {"eV_against_the_top_on_the_structures_mesh": -1.13, "parting_Ta11–Br16_Å": 4.89, "forming_Al1–Br16_Å": 2.47, "bonded": "Al to 3 Al and 1 Ta; C to 1 Al; Cl to 2 Al; Ta to 4 Al and 1 Ta; Br to 1 Al (×4)"}}, "at_the_top": {"bonds_to_the_slab_Å": {"Al1–Al(s)": [2.67, 2.92, 3.1], "Al1–Ta(s)": [2.85], "C2–Al(s)": [2.13], "Cl10–Al(s)": [2.26], "Ta11–Ta(s)": [2.84], "Ta11–Al(s)": [2.93, 2.97, 3.11, 3.11], "Br12–Al(s)": [2.69], "Br13–Al(s)": [2.53, 2.97], "Br15–Al(s)": [2.52], "Br16–Al(s)": [2.74, 2.77]}, "own_bonds_Å": {"Al1–C2": 2.3, "Al1–C6": 1.97, "Al1–Cl10": 2.66, "Ta11–Br12": 2.67, "Ta11–Br13": 2.78, "Ta11–Br14": 2.56, "Ta11–Br15": 2.69, "Al1–Br16": 2.84}, "bader_charge_e": -3.02, "bader_charges_e": {"Al1": 1.5, "C2": -0.86, "C6": -0.71, "Cl10": -0.84, "Ta11": 1.08, "Br12": -0.64, "Br13": -0.69, "Br14": -0.52, "Br15": -0.65, "Br16": -0.75}, "work_function_eV": {"clean": 4.01, "with_it": 4.77}, "d_band_centre_of_the_bonded_atoms_when_clean_eV": 0.47, "moment_of_the_cell_μB": 1.09, "largest_move_of_a_slab_atom_Å": 0.19, "wavenumbers_cm-1": "41i 18 24 40 51 58 66 69 70 81 86 98 101 107 113 117 123 135 146 151 155 157 162 194 203 223 226 246 262 284 388 581 617 649 652 700 1183 1218 1364 1380 1393 1395 2896 2914 2951 2985 3003 3008", "structure_Å": "Al1 0.00 0.00 1.63; C2 -0.16 -2.19 2.31; H3 0.70 -2.84 2.50; H4 -0.19 -1.51 3.18; H5 -1.10 -2.78 2.41; C6 0.15 1.29 3.12; H7 0.02 0.79 4.09; H8 1.11 1.81 3.13; H9 -0.67 2.03 3.03; Cl10 -2.57 -0.21 2.30; Ta11 4.96 2.13 1.67; Br12 6.18 -0.16 2.31; Br13 3.97 4.66 2.27; Br14 4.00 1.89 4.04; Br15 7.25 3.17 2.64; Br16 2.71 -0.67 2.16; Ta(s) 0.05 0.34 -1.21; Al(s) -0.17 -2.24 0.18; Al(s) -2.41 -0.49 0.06; Al(s) 2.43 1.21 0.13; Ta(s) 4.84 2.02 -1.17; Al(s) 5.12 4.60 0.02; Al(s) 4.60 -0.57 0.17; Al(s) 7.33 2.93 0.14; Al(s) 2.94 6.26 -0.01"}}, "notes": ["Whatever has over nine atoms other than H is in a wider cell than the rest. Each energy is taken against its own cell's clean slab.", "Past the top further bonds part, to give Al(CH3)Br* + TaBr4* + CH3* + Cl*, so the path doesn't end at the equation's products, and any backward rate follows only from detailed balance."], "run_times": ["a search for a fragment's poses with the learned potential PET-MAD (122 atoms): 857 s on 16 vCPUs (Intel Xeon).", "a search for a step's saddles with the learned potential PET-MAD (128 atoms): 4,307 s on 16 vCPUs (Intel Xeon).", "rev-vdW-DF2 search for a saddle and its ends in our DFT code, with the learned potential PET-MAD choosing the steps, 2 runs (128 atoms): 2,306 to 10,171 s each on 16 vCPUs (AMD EPYC, Intel Xeon).", "rev-vdW-DF2 relaxation of a slab in our DFT code (112 atoms): 74 s on 16 vCPUs (AMD EPYC).", "rev-vdW-DF2 single point on a slab in our DFT code, with a search for lower electronic states, 2 runs (112 atoms): 47 to 357 s each on 16 vCPUs (AMD EPYC, Intel Xeon).", "r²SCAN+rVV10 single point on a slab in our DFT code, with a search for lower electronic states (112 atoms): 154 s on 16 vCPUs (AMD EPYC).", "optB88-vdW single point on a slab in our DFT code, with a search for lower electronic states (112 atoms): 84 s on 16 vCPUs (AMD EPYC).", "RPBE single point on a slab in our DFT code, with a search for lower electronic states (112 atoms): 47 s on 16 vCPUs (AMD EPYC).", "searches for saddles and their ends with a learned potential, and not DFT (128 atoms): 31 s on one shared H100.", "rev-vdW-DF2 single point on a slab in our DFT code, with a search for lower electronic states (128 atoms): 767 s on 32 vCPUs (Intel Xeon).", "r²SCAN+rVV10 single point on a slab in our DFT code, with a search for lower electronic states (128 atoms): 588 s on 32 vCPUs (Intel Xeon).", "optB88-vdW single point on a slab in our DFT code, with a search for lower electronic states (128 atoms): 836 s on 32 vCPUs (Intel Xeon).", "RPBE single point on a slab in our DFT code, with a search for lower electronic states (128 atoms): 542 s on 32 vCPUs (Intel Xeon).", "rev-vdW-DF2 force constants of an adsorbate by finite differences in our DFT code, 3 runs (128 atoms): 1,331 to 3,657 s each on 16 vCPUs (AMD EPYC)."]}